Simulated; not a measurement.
{"formula": "Ba2DyBiO6", "space_group": "Fm-3m", "property": "relaxed structure and formation energy", "method": {"name": "r²SCAN", "program": "our DFT code", "known_error": "On compounds of trivalent lanthanides with 4f in the core in our tests, it missed measured volumes by 1.5% and five formation enthalpies by 0.1 eV per atom on average. Its competing phases and elements may have used any of our builds. Put on one zero, their energies agreed within 0.13 meV per atom in nine of ten, but about one magnetic run in fifty ended in another state."}, "notes": ["The values with spin–orbit coupling rest on a further run, with no atom moved. All the others leave it out. In our tests on four compounds of Pb, formation energies lay 0.12 eV per atom below measured enthalpies on average without the coupling, and 0.03 below with it.", "The hull is built from a list of measured and predicted phases of these elements, in the same method. Most of those were relaxed by a learned potential and then loosely by DFT, which in a few left the potential's cell as it was.", "A real form can lie above another if it is made at high pressure or temperature. DFT can also misrank two forms, as r²SCAN puts rutile above anatase, and hcp Co above bcc.", "Dy is calculated as trivalent, with its 4f electrons held in the core, so their moment and levels are left out. Its PAW file is pslibrary's, regenerated with an added f projector that was set by agreement with VASP.", "Holding 4f in the core leaves false steps in formation energy from one lanthanide to the next. In our tests against measurement, and relative to La₂O₃, the sesquioxides in plain r²SCAN are bound too weakly by 0.4 eV for each Pr, 0.25 for Nd and 0.1 for Sm, and too strongly by up to 0.1 for Tb to Er and 0.2 for Tm. Gd's and Lu's, with 4f in the valence, are 0.15 and 0.2 too weak on that scale. The steps are smaller in alloys. The energy above the hull mostly cancels these steps. A frozen 4f shell overstates the lanthanides' contraction. In our r²SCAN tests against measured cells, insulators' volumes were typically 2% too large with Pr or Nd and 1 to 2% too small with Dy to Tm, against 0.5% too large with Y, La or Lu.", "The gap in r²SCAN is usually too narrow, but the 4f levels that are left out, above all Pr's and Tb's, can really lie inside a wide gap, and make the real one narrower still.", "Its values with spin–orbit coupling are our DFT code's without it, plus the changes that VASP finds in r²SCAN, since our DFT code can't add it with our PAW files that hold 4f electrons in the core."], "caution": "Some of these results are doubtful; see the notes after them.", "structure": {"cell": {"a": 8.605}, "sites": [["Ba", "8c", 0.25, 0.25, 0.25], ["Dy", "4a", 0, 0, 0], ["Bi", "4b", 0.5, 0.5, 0.5], ["O", "24e", 0.2571, 0, 0]], "relaxed_in": "r²SCAN", "before_relaxation": {"source": "a measured one from the Crystallography Open Database", "space_group": "Fm-3m", "cell": {"a": 8.583}, "sites": [["Ba", "8c", 0.25, 0.25, 0.25], ["Dy", "4a", 0, 0, 0], ["Bi", "4b", 0.5, 0.5, 0.5], ["O", "24e", 0.258, 0, 0]]}}, "values": {"formation_energy_eV_per_atom": -2.678, "energy_above_hull_meV_per_atom": 6, "band_gap_eV": 2.77, "gap_is_direct": true, "least_direct_gap_eV": 2.77, "density_g_per_cm3": 7.74, "volume_Å3_per_atom": 15.93, "magnetic_order_without_4f_moments": "none", "formation_energy_with_spin_orbit_eV_per_atom": -2.637, "band_gap_with_spin_orbit_eV": 2.79, "least_direct_gap_with_spin_orbit_eV": 2.79, "dimensions_of_bonding": 3, "is_polar": false, "nearest_neighbours_Å": {"Bi–O": 2.09, "Dy–O": 2.21, "Ba–O": 3.04}, "neighbours": {"Ba": "12 O at 3.04 Å [BaO₁₂ cuboctahedron]", "Dy": "6 O at 2.21 Å [DyO₆ octahedron]", "Bi": "6 O at 2.09 Å [BiO₆ octahedron]", "O": "1 Bi at 2.09 Å, 1 Dy at 2.21 Å and 4 Ba at 3.04 Å"}, "shortest_distances_of_other_pairs_Å": {"Ba–Dy": 3.73, "Ba–Bi": 3.73}, "lowest_mixture_of_other_formulas": [{"formula": "Ba4Bi2O9", "space_group": "P-1", "share_of_atoms": 0.75, "formation_energy_eV_per_atom": -2.152, "structure_is_by_analogy": true}, {"formula": "Dy2O3", "space_group": "Ia-3", "share_of_atoms": 0.25, "formation_energy_eV_per_atom": -3.911, "structure_is_from": "the Materials Project"}], "energy_above_that_mixture_meV_per_atom": -87}, "measured": ["Measured at an unlisted temperature: a = 8.583 Å (Lenz and Müller-Buschbaum, Journal of the Less Common Metals, 1990; COD 2002488). The relaxed volume is 0.8% larger. In the measured cell, the relaxed fractional coordinates put every atom within 0.01 Å of its measured place.", "Measured: volume 15.81 Å³/atom (diffraction)."], "notes_on_the_results": {"notes": ["A learned potential took the relaxation's first steps, and DFT finished it. Its relaxation looked for no distortion of lower symmetry, except any that an order of spins or orbitals brings. A separate calculation of its harmonic phonons, in the same method, gave an imaginary mode. That may mean that the crystal would distort at 0 K. These values are for the structure as given.", "Through its 12 O, Ba shares faces with 6 Ba, 4 Dy and 4 Bi, and corners with 12 Ba. Through its 6 O, Dy shares faces with 8 Ba, and corners with 6 Bi. Through its 6 O, Bi shares faces with 8 Ba, and corners with 6 Dy.", "The formation energy is relative to bcc Ba, hcp Dy (taken without spin, though weak 5d moments would lower that metal by about 20 meV per atom in r²SCAN with 4f frozen), rhombohedral Bi and O₂ molecules.", "The crystal lies 6 meV per atom above another structure of this formula, one built by analogy with a form of Ba₂TbBiO₆, in space group C2/m. That structure has a formation energy of −2.685 eV per atom and 15.9 Å³ per atom, and is listed with 10 atoms in its primitive cell. On its own mesh of k-points, that structure's gap is 2.7 eV in r²SCAN.", "The relaxed crystal is itself among the listed phases, one from the Materials Project, and the Materials Project or the COD lists a sample in its space group.", "No moments survive from a start with parallel spins.", "The band gap is direct, at Γ.", "In VASP's r²SCAN, the gap with spin–orbit coupling is 2.77 eV, against 2.76 eV without it."]}, "run_times": {"relaxation_and_ground_state": ["Our DFT code, r²SCAN single point, 2 runs (10 atoms): 6 s (6×6×6 k-mesh) and 10 s (4×4×4 k-mesh, spin-polarised) on 4 vCPUs (AMD EPYC).", "Our DFT code, r²SCAN relaxation (10 atoms, 4×4×4 k-mesh, 5 steps): 12 s on 4 vCPUs (AMD EPYC).", "Our DFT code, r²SCAN single point with band energies, 2 runs (10 atoms, 4×4×4 k-mesh): 7 s (bands at 11 k-points) and 8 s (bands at 32 k-points) on 4 vCPUs (AMD EPYC)."]}}